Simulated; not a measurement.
{"formula": "MoNi8Ir2", "space_group": "P-1", "property": "orbital make-up of the electronic states", "method": {"name": "r²SCAN, with Löwdin's projections of the states", "program": "our DFT code", "known_error": "In our tests on 61 crystals, our DFT code and VASP agreed within 0.05 eV on a centre and 1 point on a share nine times in ten, but another choice of orbitals often changes a share by 10 to 60% of itself, and typically moves a centre by 0.1 eV, or by 0.3 for an early metal's d and 0.7 for a metal's p."}, "notes": ["Our DFT code projects the states on free atoms' orbitals, made orthogonal by Löwdin's method, and our own script averages over energy, so counts and shares are approximate.", "A shell's centre is the mean energy of the middle 80% of its filled states, over all its element's atoms, and its marks are the means around their 10% and 90% points. Its count includes its share of the bonds, so a formally empty shell has one too.", "Energies are from the Fermi level, and states are counted down to −12 eV, or −17 for Mo 4d. A shell may have gaps between its marks, so its centre is a mean and needn't be a level. Weight in a distant band can pull a mark far out, and the centre too.", "Densities of states are of both spins, and are converged to about 5%, except beside narrow peaks and in dips. Those at the Fermi level are averaged over about 0.1 eV, so beside a steep edge they take in its tail.", "The rest of the states lies in shells that aren't named, such as most elements' outer s, or in no orbital, as between the atoms. Most metals' empty p shells aren't projected on, so their neighbours' counts and shares take in part of that weight.", "These states are calculated without spin–orbit coupling, which would split Ir 5d.", "The remaining notes are on the crystal's structure and ground state.", "r²SCAN can give a metal moments that are too large, or that the real one lacks, and can choose the wrong order."], "structure": {"cell": {"a": 4.415, "b": 5.677, "c": 5.694, "alpha": 106.8, "beta": 105.1, "gamma": 97.19}, "sites": [["Mo", "1a", 0, 0, 0], ["Ni", "2i", 0.0899, 0.8181, 0.3616], ["Ni", "2i", 0.2754, 0.4533, 0.0879], ["Ni", "2i", 0.369, 0.2641, 0.4529], ["Ni", "2i", 0.4506, 0.0888, 0.8106], ["Ir", "2i", 0.1841, 0.6344, 0.73]], "relaxed_in": "r²SCAN", "starting_structure": "a calculated one from the Alexandria database"}, "values": {"filled_shells": {"Mo 4d": {"electrons_per_atom": 5.3, "centre_eV": -3.59, "lower_mark_eV": -5.8, "upper_mark_eV": -0.8}, "Ni 3d": {"electrons_per_atom": 8.8, "centre_eV": -2.18, "lower_mark_eV": -4.3, "upper_mark_eV": -0.7}, "Ir 5d": {"electrons_per_atom": 8.0, "centre_eV": -3.82, "lower_mark_eV": -5.9, "upper_mark_eV": -0.8}}, "states_at_the_fermi_level_per_eV_per_atom": 1.01, "mean_states_per_eV_per_atom_in_ranges_from_the_fermi_level": {"−1.5 to 0 eV": 1.63, "−0.3 to 0 eV": 1.1, "0 to 0.3 eV": 1.04, "0 to 1.5 eV": 0.79}, "shares_at_the_fermi_level_percent": {"Ni 3d": 70, "Ir 5d": 15, "Mo 4d": 8, "the rest": 7}, "states_at_the_fermi_level_per_eV_per_atom_of_its_element": {"Mo 4d": 0.87, "Ni 3d": 0.97, "Ir 5d": 0.86}}, "ground_state": {"method": "r²SCAN", "program": "our DFT code", "energy_above_hull_meV_per_atom": 94, "magnetic_order": "ferromagnetic"}, "notes_on_the_results": {"notes": ["Within 1.5 eV of the Fermi level the density of states, per eV and atom and averaged over about 0.1 eV, is highest (2.09) at the lower end of that range. Within 1.5 eV of the Fermi level it is lowest (0.50) at the upper end of that range."]}, "run_times": {"this_property": ["Our DFT code, r²SCAN single point with density of states (11 atoms, 441 k-points, 2,704-point k-mesh for the density of states, spin-polarised): 5.7 min on 16 vCPUs (Intel Xeon)."]}}